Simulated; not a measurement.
{"formula": "Al2(Se2O5)(SeO3)2", "space_group": "Pc", "property": "band gap under pressure", "method": {"name": "r²SCAN, from cells of slightly less and more volume with the shape and atoms relaxed, at 0 K", "program": "dft", "known_error": "In our tests of r²SCAN on nine mostly stiff crystals without moments, the gap's dE/d ln V was on average 1.0 eV from the measured one and its dE/dP 7 meV per GPa, though a soft crystal's error per GPa can be many times that."}, "notes": ["The remaining notes are on the crystal's structure and ground state.", "The gap in r²SCAN is typically 20 to 30% too narrow, by our tests."], "structure": {"cell": {"a": 6.903, "b": 7.195, "c": 9.245, "beta": 99.07}, "sites": [["Al", "2a", 0, 0.2393, 0], ["Al", "2a", 0.3867, 0.254, 0.2319], ["Se", "2a", 0.0221, 0.4078, 0.7069], ["Se", "2a", 0.3152, 0.1232, 0.5393], ["Se", "2a", 0.5665, 0.3951, 0.941], ["Se", "2a", 0.8159, 0.1036, 0.2855], ["O", "2a", 0.1022, 0.2484, 0.5793], ["O", "2a", 0.1391, 0.3917, 0.1614], ["O", "2a", 0.156, 0.3643, 0.8697], ["O", "2a", 0.2409, 0.1217, 0.3598], ["O", "2a", 0.2406, 0.0998, 0.074], ["O", "2a", 0.4928, 0.3848, 0.3968], ["O", "2a", 0.5246, 0.3988, 0.1173], ["O", "2a", 0.57, 0.064, 0.261], ["O", "2a", 0.8151, 0.4325, 0.9654], ["O", "2a", 0.852, 0.1004, 0.1083], ["O", "2a", 0.8923, 0.1152, 0.8323]], "relaxed_in": "r²SCAN", "starting_structure": "a guess, made by putting other elements into another crystal's structure, and relaxing or resizing it with learned potentials"}, "values": {"gap_slope_with_pressure_meV_per_GPa": 21.5, "gap_slope_with_log_volume_eV": -1.57, "least_direct_gap_slope_with_log_volume_eV": -1.87, "hydrostatic_bulk_modulus_GPa": 73.1}, "ground_state": {"method": "r²SCAN", "program": "dft", "energy_above_hull_meV_per_atom": 0, "band_gap_eV": 3.67, "magnetic_order": "none"}, "notes_on_the_results": {"notes": ["With 2% less and more volume (steps of 0.02 in ln V), and the shape and atoms relaxed, the pressure changes by +1.52 and −1.40 GPa, which is a bulk modulus of 73.1 GPa. Each 1% of volume changes a by 0.39%, b by 0.36% and c by 0.24%, and the angles too.", "The r²SCAN gap changes by +28 meV when squeezed and by −35 meV when stretched, so dE/d ln V is −1.57 eV and dE/dP is 21.5 meV per GPa.", "The least direct gap changes by +36 meV when squeezed and by −39 meV when stretched, so its dE/d ln V is −1.87 eV and its dE/dP is 25.6 meV per GPa."]}, "run_times": {"this_property": ["r²SCAN relaxation in a fixed cell, 7 runs (34 atoms, 90 k-points): from 50 s (2 steps) to 2.1 min (6 steps) on 16 vCPUs (AMD EPYC), summing to 10 min.", "r²SCAN single point with band energies, 3 runs (34 atoms, 24 k-points, bands at 29 k-points): 18 s each on 16 vCPUs (AMD EPYC), summing to 54 s.", "Together these used 3.0 vCPU-hours."]}}